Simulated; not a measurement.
{"formula": "Ba3Ga2Si4", "space_group": "C2/m", "property": "electric field gradients and quadrupole couplings", "method": {"name": "r²SCAN", "program": "dft", "known_error": "In our tests on 74 crystals, 83 quadrupole couplings of various elements lay typically 10% from the measured ones, and within 25% four times in five, though small ones can be far off."}, "notes": ["The gradients are for atoms at rest. Vzz is the tensor's principal value of largest size. A coupling is the size of eQVzz/h, for the isotope's tabulated quadrupole moment Q (Stone, IAEA, INDC(NDS)-0833, 2021). A site's number counts its element's sites in the structure's order."], "caution": "Some of these results are doubtful; see the notes after them.", "structure": {"cell": {"a": 12.58, "b": 4.211, "c": 8.867, "beta": 89.5}, "sites": [["Ba", "2a", 0, 0, 0], ["Ba", "4i", 0.3339, 0, 0.3298], ["Ga", "4i", 0.392, 0, 0.7233], ["Si", "4i", 0.0609, 0, 0.3964], ["Si", "4i", 0.2814, 0, 0.9504]], "relaxed_in": "r²SCAN", "starting_structure": "a calculated one from the Alexandria database"}, "values": {"sites": {"Ba1": {"Vzz_1e21_V_per_m2": 4.07, "asymmetry": 0.16, "isotope": "137Ba", "quadrupole_coupling_size_MHz": 23.2, "highest_NQR_line_MHz": 11.7}, "Ba2": {"Vzz_1e21_V_per_m2": 3.01, "asymmetry": 0.62, "isotope": "137Ba", "quadrupole_coupling_size_MHz": 17.2, "highest_NQR_line_MHz": 9.12}, "Ga": {"Vzz_1e21_V_per_m2": -0.7, "asymmetry": 0.96, "Vzz_axis": "along b", "isotope": "69Ga", "quadrupole_coupling_size_MHz": 2.9, "highest_NQR_line_MHz": 1.66}, "Si1": {"Vzz_1e21_V_per_m2": -2.12, "asymmetry": 0.43}, "Si2": {"Vzz_1e21_V_per_m2": -2.95, "asymmetry": 0.75}}}, "ground_state": {"method": "r²SCAN", "program": "dft", "energy_above_hull_meV_per_atom": 10, "magnetic_order": "none"}, "notes_on_the_results": {"notes": ["At Ga, a coarser mesh of k-points changes the gradient by 7%.", "By Löwdin's projections, Ga's p orbital along the axis of Vzz holds 0.73 electrons, and the two across it 0.78 each on average. These counts move charge from anions to cations, so they compare only between sites with like neighbours, and to about 0.03 electron. In our tests an imbalance of under 0.2 electron followed the gradient poorly.", "At Ba1, Ba2, Si1 and Si2, a coarser mesh of k-points may change the gradient by up to a quarter, or by 0.04 × 10²¹ V/m² where it is small.", "Where the asymmetry is near 1, Vzz's sign and axis say little."]}, "run_times": {"this_property": ["r²SCAN single point with electric field gradients, 2 runs (9 atoms): 12 s (750 k-points) and 23 s (1,764 k-points) on 16 vCPUs (AMD EPYC).", "r²SCAN single point (9 atoms, 384 k-points): 12 s on 16 vCPUs (AMD EPYC).", "Together these used 13 vCPU-minutes."]}}